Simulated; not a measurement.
{"molecule": "ZrH3(SH)", "what": "The cross section and rate for the ionisation of trihydrido(sulfanyl)zirconium by electrons, with its polarisability, in the gas", "formula": "H4SZr", "ligands": {"SH": "sulfanyl"}, "about": "Each species is calculated as one molecule in vacuum, in its lowest form found. Molecules are chosen to fill series, and some have never been made.", "series": ["The ions of MH3(SH), in the gas", "The ions of ZrH3X, in the gas", "The ions of ZrH₄₋ₙ(SH)ₙ, in the gas"], "method": {"structure": "The lowest form found of the neutral, a singlet, from starts that the learned potential OrbMol-v2 proposed. It was relaxed in ωB97X-D3(BJ), in PySCF.", "cross_section": "The binary-encounter-Bethe (BEB) model of Kim and Rudd (Phys. Rev. A 50, 3954), a formula with no fitted constant, on the binding and kinetic energies of Hartree–Fock orbitals from PySCF 2.15.1. Those are in def2-TZVP. The level with the largest share (95%) of the orbital that ωB97X-D3(BJ)'s ion lacks is moved to ωB97M-V's vertical ionisation energy, as is any that lies above that, and the others keep Hartree–Fock's energies, which are often too deep. The rates depend strongly on those levels, so they're rougher than the peak. It's the total over all the ions that a collision gives, but leaves out excitation followed by autoionisation. Orbitals of like energies are listed together. Atoms beyond Ne have that basis uncontracted, and SBKJC core potentials, after Huo and Kim (Chem. Phys. Lett. 319, 576). Ionisation from those cores is left out.", "on_G₀W₀'s_levels": "The same sum, on ωB97X-D3(BJ)'s orbitals in that basis, with their binding energies from PySCF's G₀W₀ (density-fitted, by analytic continuation), and with no level moved. Each estimates a band of the photoelectron spectrum, without spin–orbit coupling, though beyond about 20 eV a real band often breaks up into satellites. Levels that DFT puts deeper than 40 eV only keep DFT's energies, and are marked so. A level's make-up is Löwdin's, in the free atoms' orbitals.", "dipole_and_polarisability": "ωB97M-V without its VV10 term, in PySCF, with all electrons in x2c-TZVPPall and diffuse functions. The polarisability is the electronic part alone, from the dipole in small static fields."}, "checks_against_measurements": ["On 1 measured peak cross section of a transition metal's compound, BEB on Hartree–Fock's levels is off by 0.30 Å² (2.0%), but that is too few to judge. BEB on G₀W₀'s levels is off by 9.7%.", "The rates, and the cross sections away from the peak, aren't checked.", "On 23 measured first photoelectron bands of transition metals' compounds (mostly closed shells), G₀W₀ is off by a mean of 0.25 eV (2.6%) and at most 0.7 eV, which passes the limit of 5% that was set beforehand. Their deeper levels aren't checked.", "On 16 measured polarisabilities (of hydrides, halides, three metallocenes and OsO4), ωB97M-V is off by a mean of 0.31 Å³ (3.6%), which passes the limit of 6% that was set beforehand, as do its trends. It had no case like this one, so this counts as unchecked."], "vertical_ionisation_energy_eV": {"ωB97M-V": 10.41, "PBE0-D3(BJ)": 10.12, "r²SCAN-D4": 9.98, "B2GP-PLYP-D3(BJ)": 10.39, "CCSD(T)": 10.45}, "Hartree–Fock_orbitals_[binding_eV,kinetic_eV,electrons]": [[10.8, 17.3, 2, "moved to the ionisation energy"], [11.9, 20.8, 6], [12.5, 14.1, 2], [15.1, 18.3, 2], [26.1, 13.1, 2], [42.6, 41.0, 6], [70.1, 27.8, 2]], "BEB_cross_section_Å²": {"12 eV": 0.303, "15 eV": 2.04, "20 eV": 4.73, "30 eV": 7.72, "50 eV": 9.56, "70 eV": 9.69, "100 eV": 9.11, "200 eV": 6.89, "500 eV": 3.91, "1000 eV": 2.34}, "its_peak": {"eV": 62, "Å²": 9.73}, "BEB_rate_coefficient_for_Maxwellian_electrons_m³_per_s": {"kT = 2 eV": {"value": 2.8e-16, "with_the_methods'_highest_and_lowest_ionisation_energies": [2.8e-16, 3.2e-16]}, "kT = 3 eV": {"value": 2.5e-15, "with_the_methods'_highest_and_lowest_ionisation_energies": [2.5e-15, 2.7e-15]}, "kT = 5 eV": {"value": 1.6e-14, "with_the_methods'_highest_and_lowest_ionisation_energies": [1.6e-14, 1.7e-14]}, "kT = 10 eV": {"value": 7.9e-14, "with_the_methods'_highest_and_lowest_ionisation_energies": [7.8e-14, 8.1e-14]}}, "on_G₀W₀'s_levels": {"G₀W₀_levels_[binding_eV,kinetic_eV,electrons,make-up]": [[10.5, 17.8, 2, "80% S 3p"], [11.0, 21.1, 4, "55% H 1s, 34% Zr 4d"], [11.2, 22.7, 2, "52% S 3p, 21% H 1s"], [11.8, 14.9, 2, "43% H 1s, 27% S 3p"], [14.4, 18.5, 2, "56% S 3p, 25% H 1s"], [22.3, 13.2, 2, "71% S 3s"], [37.9, 40.9, 6, "98% Zr 4p"], [61.7, 27.9, 2, "97% Zr 4s", "DFT's"]], "BEB_cross_section_Å²": {"12 eV": 0.618, "15 eV": 2.64, "20 eV": 5.49, "30 eV": 8.67, "50 eV": 10.6, "70 eV": 10.7, "100 eV": 9.97, "200 eV": 7.49, "500 eV": 4.23, "1000 eV": 2.52}, "its_peak": {"eV": 60, "Å²": 10.7}, "BEB_rate_coefficient_for_Maxwellian_electrons_m³_per_s": {"kT = 2 eV": 3.8e-16, "kT = 3 eV": 3.1e-15, "kT = 5 eV": 1.9e-14, "kT = 10 eV": 9e-14}, "agreement": "Its first level, at 10.49 eV, is 1% above ωB97M-V's vertical ionisation energy. Its peak is 10% above that on Hartree–Fock's levels, and its rate at kT = 3 eV is 26% above theirs."}, "in_ωB97M-V": {"dipole_moment_D": 0.69, "mean_polarisability_Å³": 10.6}, "atoms_in_ωB97X-D3(BJ)_Å": "Zr 0.000 0.000 0.000; H -1.069 -1.068 -1.059; H 1.499 -0.913 0.579; H -0.988 0.634 1.424; S 0.765 1.860 -1.299; H 1.989 1.352 -1.031", "run_times": ["ωB97X-D3(BJ) relaxations of a neutral species, with its vibrations, and its single points in four functionals and with spin–orbit coupling, and its ions at that structure, its Hartree–Fock orbitals and its dipole in small fields, in PySCF (6 atoms): 245 s on 4 vCPUs (AMD EPYC).", "ωB97X-D3(BJ) single points of a neutral and its cation, with the neutral's Hartree–Fock orbitals and G0W0 levels, in PySCF (6 atoms): 26 s on 4 vCPUs (Intel Xeon)."]}